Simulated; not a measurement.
{"formula": "La2MgFeO6", "space_group": "C2/m", "property": "relaxed structure and formation energy", "method": {"name": "r²SCAN+U (U = 2.5 eV on Fe)", "program": "dft", "known_error": "On oxides and halides with a U in our tests, it missed measured formation enthalpies by 0.03 eV per atom and volumes by 1% on average. Its competing phases and elements may have used any of our builds. Put on one zero, their energies agreed within 0.13 meV per atom in nine of ten, but about one magnetic run in fifty ended in another state."}, "notes": ["A learned potential took the relaxation's first steps, and DFT finished it. No distortion of lower symmetry was looked for, except any that an order of spins or orbitals brings, so the crystal may be unstable against one.", "The hull is built from a list of measured and predicted phases of these elements, in the same method. Most of those were relaxed by a learned potential and then loosely by DFT, which in a few left the potential's cell as it was.", "The energies of the metals with a U, and of O₂, F₂ and Cl₂, each have a shift that is fitted to measured formation enthalpies.", "A label such as O1 counts that element's sites, in the structure's order.", "The formation energy is relative to double hcp La, hcp Mg, Fe's fitted energy and O₂'s fitted energy.", "Its gap is called direct or indirect in the zone of the magnetic cell, which is twice as large as the crystal's primitive cell and folds its bands.", "In our tests on oxides, the gap in r²SCAN with a U missed measured ones by 0.5 eV on average, and was about as often too wide as too narrow.", "r²SCAN+U can choose the wrong magnetic order, or give one to a crystal that really has none."], "caution": "Some of these results are doubtful; see the notes after them.", "values": {"formation_energy_eV_per_atom": -2.99, "energy_above_hull_meV_per_atom": 15, "band_gap_eV": 1.11, "gap_is_direct": false, "least_direct_gap_eV": 1.13, "density_g_per_cm3": 6.3, "volume_Å3_per_atom": 11.97, "magnetic_order": "antiferromagnetic", "kind_of_order_is_decided_in_this_method": true, "net_moment_μB_per_formula_unit": 0.0, "dimensions_of_bonding": 3, "is_polar": false, "nearest_neighbours_Å": {"Fe–O": 1.86, "Mg–O": 2.02, "La–O": 2.34}, "neighbours": {"La": "9 O at 2.34 to 2.99 Å [3 more O at 3.12 to 3.16 Å]", "Mg": "6 O (2 at 2.02 and 4 at 2.05 Å) [MgO₆ octahedron, angles 86 to 94°]", "Fe": "6 O (4 at 1.86 and 2 at 2.09 Å) [FeO₆ octahedron, uneven bonds]", "O1": "1 Mg at 2.02 Å, 1 Fe at 2.09 Å and 3 La (1 at 2.34 and 2 at 2.74 Å)", "O2": "1 Fe at 1.86 Å, 1 Mg at 2.05 Å and 3 La (1 at 2.54, 1 at 2.55 and 1 at 2.99 Å)"}, "shortest_distances_of_other_pairs_Å": {"La–Fe": 3.36, "La–Mg": 3.36, "La–La": 3.83, "Mg–Fe": 3.86}, "lowest_mixture_of_other_formulas": [{"formula": "LaFeO3", "space_group": "Pnma", "share_of_atoms": 0.5, "formation_energy_eV_per_atom": -2.848, "structure_is_from": "the Materials Project"}, {"formula": "La2O2(O2)", "space_group": "C2/m", "share_of_atoms": 0.3, "formation_energy_eV_per_atom": -3.24, "structure_is_by_analogy": true}, {"formula": "MgO", "space_group": "Fm-3m", "share_of_atoms": 0.2, "formation_energy_eV_per_atom": -3.047, "structure_is_from": "the Materials Project"}], "energy_above_that_mixture_meV_per_atom": 15}, "structure": {"cell": {"a": 9.619, "b": 5.406, "c": 5.503, "beta": 123.24}, "sites": [["La", "4i", 0.2472, 0, 0.7437], ["Mg", "2a", 0, 0, 0], ["Fe", "2d", 0, 0.5, 0.5], ["O", "4i", 0.2471, 0, 0.1685], ["O", "8j", 0.0422, 0.2588, 0.3063]], "relaxed_in": "r²SCAN+U (U = 2.5 eV on Fe)", "before_relaxation": {"source": "a calculated one from the Materials Project", "space_group": "R-3", "cell": {"a": 5.648, "c": 13.39}, "sites": [["La", "6c", 0, 0, 0.2513], ["Mg", "3a", 0, 0, 0], ["Fe", "3b", 0, 0, 0.5], ["O", "18f", 0.0115, 0.4324, 0.2497]]}}, "notes_on_the_results": {"notes": ["The crystal's relaxation began in space group R-3 with 10 atoms in the primitive cell, and didn't keep that symmetry.", "Another structure of this formula, one from the Materials Project in space group R-3, lies 12 meV per atom above the crystal.", "Against the structure on which the magnetic orders were first compared, the lowest one's relaxation strains the crystal by up to 3.6% and shifts atoms by up to 0.27 Å.", "Occupations of the d shells' natural orbitals, out of 1 for each spin, with U = 2.5 eV on Fe: Fe, majority 1.00 × 3, 0.99, 0.69 and minority 0.38, 0.31, 0.16, 0.14 × 2.", "The electrons with a U may settle in several states, and this is the lowest that a search found in this cell."]}, "run_times": {"relaxation_and_ground_state": ["r²SCAN+U single point, 34 runs: from 8 s (10 atoms, 80 k-points, spin-polarised) to 58 s (20 atoms, 32 k-points, spin-polarised, light settings) on 4 vCPUs, summing to 12 min.", "r²SCAN+U single point, 54 runs (spin-polarised): from 4 s (10 atoms, 144 k-points, light settings) to 1.7 min (20 atoms, 168 k-points) on 16 vCPUs, summing to 20 min.", "r²SCAN+U search for the lowest filling of the orbitals, 7 runs (spin-polarised, light settings): from 6 s to 3.0 min (both of those: 10 atoms, 3×3×3 k-mesh) on 4 vCPUs, summing to 8.0 min.", "r²SCAN+U search for the lowest filling of the orbitals, 2 runs (20 atoms, 12 k-points, spin-polarised, light settings): 9 to 10 s each on 16 vCPUs (Intel Xeon).", "r²SCAN+U relaxation, 23 runs (spin-polarised): from 16 s (10 atoms, 7×7×7 k-mesh, 5 steps) to 14 min (20 atoms, 512 k-points, 2 steps) on 16 vCPUs, summing to 58 min.", "r²SCAN+U relaxation (10 atoms, 80 k-points, spin-polarised, 6 steps): 18 s on 4 vCPUs (AMD EPYC).", "r²SCAN+U single point, 3 runs (10 atoms, light settings): from 5 s (4×4×4 k-mesh) to 22 s (162 k-points) on 4 vCPUs, summing to 40 s.", "r²SCAN+U single point (10 atoms, 162 k-points, light settings): 6 s on 16 vCPUs (AMD EPYC).", "r²SCAN+U single point with band energies, 3 runs (20 atoms, 168 k-points, spin-polarised): from 25 s (bands at 30 k-points) to 1.8 min (bands at 144 k-points) on 16 vCPUs (Intel Xeon), summing to 3.5 min.", "Together these used 23 vCPU-hours."]}}